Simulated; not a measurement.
{"material": "5 layers of WSe₂, stacked as AbA BcB CaC AbA BcB", "series": ["5 layers of WSe₂: the stacking changes", "WSe₂ in rhombohedral (ABC) stacking: the number of layers changes"], "method": "Plane-wave PAW DFT in VASP, with static nuclei and a dipole correction, for a free-standing stack. It's relaxed in r²SCAN+rVV10 at 380 eV and 12×12 k-points, and again in each of rev-vdW-DF2, optB86b-vdW and LDA, on that method's own lattice. The lattice is the lone layer's. HSE06-D3(BJ) gives single points on the r²SCAN+rVV10 structures, at 350 eV and 6×6 k-points. Levels are generalised Kohn–Sham ones, on the mesh and the lines of symmetry, or for HSE06 on its mesh and at the main method's edges and valleys. Spin–orbit coupling is left out unless it's named, and starts with spin were tried in r²SCAN+rVV10. Each layer's type of structure is assumed, and it may never have been made in that form. The stacking is chosen, and keeps its threefold symmetry. It needn't be the lowest. The FFT grids are set by hand, so that compared runs share them, and VASP warns wherever one is under its accurate size.", "definitions": "A stacking's letters are its planes' sites from the bottom, with capitals for the anions and a space between layers. Two layers are parallel if the sites run the same way from the first plane of each to its second. The binding energy is against the layers alone on the same lattice, per area of one interface, and a spacing is between the facing planes of atoms. The potential's step is the electrostatic potential in the vacuum above less that below, and so is positive where the dipole points up. An electron's vacuum level is that much higher below than above. The polarisation is the dipole per area, which is ε₀ times the step. The moved electrons are those that cross the middle of a gap as the layers are put together.", "known_errors": ["Against measurements, r²SCAN+rVV10's mean absolute error, as a share of their mean, is 16% for the steps of BN's and four dichalcogenides' parallel stacks of 2 to 6 layers (chiefly Wang et al., arXiv:2108.07659, and Cao et al., arXiv:2407.20303; 14 values, mostly too low; 18% in changes between like cases, with 13 of 16 the right way; mark met); 0.3% for hexagonal layers' lattice constants, against their bulk crystals' (11 values, mostly too high; 2.2% in changes between like cases, with 53 of 53 the right way; mark met); 1.6% for the distances between layers' middles, against their bulk crystals' (13 values, mostly too high; 3.4% in changes between like cases, with 67 of 67 the right way; mark met). The marks are our own, and were set beforehand.", "r²SCAN+rVV10's steps are 10% off measured ones in bilayers and 20% in thicker stacks, for BN and dichalcogenides. It puts MoS₂'s above those of WS₂, MoSe₂ and WSe₂, where the one study of all four puts it lowest.", "The LDA has no long-range dispersion. Its binding energies in an early sample of bilayers differ from r²SCAN+rVV10's by 34% (144 cases, mostly below, and 50% at worst).", "Band edges and gaps weren't checked against measurements. These methods' gaps, HSE06's included, are usually under a free layer's quasiparticle gap."], "layers": [{"layer": "WSe₂", "structure": "trigonal prismatic (H)", "r²SCAN+rVV10": {"own_lattice_constant_A": 3.303, "strain_percent": 0.0, "size_of_its_own_step_V": 0.0}}], "each_layer_against_the_one_below": ["parallel", "parallel", "parallel", "parallel"], "lattice_constant_A": {"r²SCAN+rVV10": 3.303, "rev-vdW-DF2": 3.299, "optB86b-vdW": 3.297, "LDA": 3.252}, "binding_energy_meV_per_A2": {"r²SCAN+rVV10": 21.88, "LDA": 12.45}, "spacings_from_the_bottom_A": {"r²SCAN+rVV10": [3.278, 3.27, 3.27, 3.277], "rev-vdW-DF2": [3.185, 3.185, 3.185, 3.185], "optB86b-vdW": [3.197, 3.197, 3.197, 3.197], "LDA": [3.079, 3.086, 3.085, 3.079]}, "potential's_step_mV": {"r²SCAN+rVV10": -194.0, "rev-vdW-DF2": -213.1, "optB86b-vdW": -203.5, "LDA": -264.6, "HSE06-D3(BJ)": -182.6}, "methods_agree_on_its_sign": "yes", "polarisation_pC_per_m": {"r²SCAN+rVV10": -1.718, "rev-vdW-DF2": -1.887, "optB86b-vdW": -1.802, "LDA": -2.343, "HSE06-D3(BJ)": -1.617}, "rise_of_the_mean_potential_at_the_atoms_from_each_layer_to_the_next_mV": {"r²SCAN+rVV10": [-40.1, -48.6, -49.1, -54.7], "rev-vdW-DF2": [-42.6, -53.2, -53.4, -62.0], "rev-vdW-DF2 with spin–orbit coupling": [-42.3, -52.8, -53.1, -61.3], "optB86b-vdW": [-41.1, -50.8, -51.1, -58.6], "LDA": [-52.2, -65.8, -65.6, -78.1], "HSE06": [-37.1, -45.8, -46.2, -52.2]}, "electrons_moved_up_across_each_gap_1e12_per_cm2": {"r²SCAN+rVV10": [1.34, 1.44, 1.45, 1.49]}, "gap_eV": {"r²SCAN+rVV10": 1.218, "rev-vdW-DF2": 1.021, "rev-vdW-DF2 with spin–orbit coupling": 0.837, "optB86b-vdW": 1.049, "LDA": 0.924, "HSE06": 1.616}, "valence_and_conduction_edges_against_the_vacuum_above_eV": {"r²SCAN+rVV10": [-5.143, -3.924], "rev-vdW-DF2": [-5.169, -4.148], "rev-vdW-DF2 with spin–orbit coupling": [-5.085, -4.248], "optB86b-vdW": [-5.128, -4.08], "LDA": [-5.162, -4.239], "HSE06": [-5.315, -3.699]}, "their_places": {"r²SCAN+rVV10": ["Γ, with 1%, 8%, 30%, 45% and 16% on the layers from the bottom", "0.56 of the way from Γ to K, with 24%, 39%, 26%, 9% and 2% on the layers from the bottom"], "rev-vdW-DF2 with spin–orbit coupling": ["K, with 0%, 0%, 0%, 1% and 99% on the layers from the bottom", "0.56 of the way from Γ to K, with 28%, 39%, 24%, 8% and 2% on the layers from the bottom"], "HSE06": ["Γ, with 1%, 10%, 31%, 43% and 15% on the layers from the bottom", "0.56 of the way from Γ to K, with 23%, 38%, 27%, 10% and 2% on the layers from the bottom"]}, "r²SCAN+rVV10_structure": {"cell_A": [[2.8606, -1.6516, 0.0], [2.8606, 1.6516, 0.0], [0.0, 0.0, 44.0]], "fractional_positions": {"Se": "0.0000 0.0000 0.1617; 0.0000 0.0000 0.2375; 0.3333 0.3333 0.3120; 0.3333 0.3333 0.3878; 0.6667 0.6667 0.4621; 0.6667 0.6667 0.5379; 0.0000 0.0000 0.6122; 0.0000 0.0000 0.6880; 0.3333 0.3333 0.7625; 0.3333 0.3333 0.8383", "W": "0.3333 0.3333 0.1996; 0.6667 0.6667 0.3499; 0.0000 0.0000 0.5000; 0.3333 0.3333 0.6501; 0.6667 0.6667 0.8004"}}, "run_times": ["r²SCAN+rVV10 relaxation in VASP, 3 runs (3 atoms): 64 to 112 s each on 8 vCPUs (AMD EPYC).", "r²SCAN+rVV10 relaxation in VASP (15 atoms): 1,219 s on 16 vCPUs (AMD EPYC).", "r²SCAN+rVV10 single point and bands in VASP (15 atoms): 430 s on 32 vCPUs (AMD EPYC).", "rev-vdW-DF2 relaxation in VASP, 2 runs (3 atoms): 71 to 74 s each on 8 vCPUs (AMD EPYC).", "rev-vdW-DF2 relaxation in VASP (15 atoms): 379 s on 16 vCPUs (AMD EPYC).", "rev-vdW-DF2 single point and bands in VASP (15 atoms): 252 s on 16 vCPUs (Intel Xeon).", "rev-vdW-DF2 single point and bands with spin–orbit coupling in VASP (15 atoms): 998 s on 32 vCPUs (AMD EPYC).", "optB86b-vdW relaxation in VASP, 2 runs (3 atoms): 71 to 81 s each on 8 vCPUs (AMD EPYC, Intel Xeon).", "optB86b-vdW relaxation in VASP (15 atoms): 312 s on 16 vCPUs (AMD EPYC).", "optB86b-vdW single point and bands in VASP (15 atoms): 178 s on 16 vCPUs (AMD EPYC).", "LDA relaxation in VASP, 2 runs (3 atoms): 26 to 29 s each on 8 vCPUs (AMD EPYC).", "LDA relaxation in VASP (15 atoms): 415 s on 16 vCPUs (AMD EPYC).", "LDA single point and bands in VASP (15 atoms): 182 s on 16 vCPUs (Intel Xeon).", "r²SCAN+rVV10 single points with spin in VASP (15 atoms): 1,590 s on 16 vCPUs (AMD EPYC).", "r²SCAN+rVV10 single points of the layers, together and alone, in VASP (15 atoms): 676 s on 16 vCPUs (AMD EPYC).", "HSE06-D3(BJ) single point in VASP (15 atoms): 3,196 s on 32 vCPUs (AMD EPYC)."]}